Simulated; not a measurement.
{"formula": "LaCuPBr", "space_group": "R-3m", "property": "relaxed structure and formation energy", "method": {"name": "r²SCAN+rVV10", "program": "dft", "known_error": "On layered crystals in our tests, it missed measured formation enthalpies by 0.08 eV per atom and volumes by 1.9% on average. Its competing phases and elements may have used any of our builds. Put on one zero, their energies agreed within 0.13 meV per atom in nine of ten, but about one magnetic run in fifty ended in another state."}, "notes": ["The hull is built from a list of measured and predicted phases of these elements, in the same method. Most of those were relaxed by a learned potential and then loosely by DFT, which in a few left the potential's cell as it was.", "In our tests the cohesive energies of 22 transition metals missed by 0.4 eV per atom on average, and a compound carries its elements' errors in proportion.", "Our list of phases has no other structure of this formula, so none was compared.", "r²SCAN+rVV10 puts Cu's and Ag's filled d levels too high, so such a compound's gap is typically 0.6 to 1.1 eV too narrow, and can close."], "structure": {"cell": {"a": 4.107, "c": 39.727}, "sites": [["La", "6c", 0, 0, 0.0784], ["Cu", "6c", 0, 0, 0.3113], ["P", "6c", 0, 0, 0.3708], ["Br", "6c", 0, 0, 0.2057]], "relaxed_in": "r²SCAN+rVV10", "before_relaxation": {"source": "a calculated one from the Alexandria database", "space_group": "R-3m", "cell": {"a": 4.141, "c": 41.753}, "sites": [["La", "6c", 0, 0, 0.0747], ["Cu", "6c", 0, 0, 0.312], ["P", "6c", 0, 0, 0.3694], ["Br", "6c", 0, 0, 0.2118]]}}, "values": {"formation_energy_eV_per_atom": -1.388, "energy_above_hull_meV_per_atom": 38, "cohesive_energy_eV_per_atom": 4.73, "band_gap_eV": 0.97, "gap_is_direct": false, "least_direct_gap_eV": 1.26, "density_g_per_cm3": 5.38, "volume_Å3_per_atom": 24.18, "magnetic_order": "none", "dimensions_of_bonding": 2, "is_polar": false, "nearest_neighbours_Å": {"Cu–P": 2.37, "La–P": 2.87, "La–Br": 3.07}, "neighbours": {"La": "3 P at 2.87 Å, 3 Br at 3.07 Å and 3 Cu at 3.26 Å [LaP₃Br₃ octahedron, angles 84 to 92°]", "Cu": "4 P (1 at 2.37 and 3 at 2.45 Å), 3 Cu at 2.95 Å and 3 La at 3.26 Å [CuP₄ tetrahedron, angles 104 to 114°]", "P": "4 Cu (1 at 2.37 and 3 at 2.45 Å) and 3 La at 2.87 Å", "Br": "3 La at 3.07 Å"}, "lowest_mixture_of_other_formulas": [{"formula": "LaBr3", "space_group": "P6_3/m", "share_of_atoms": 0.333, "formation_energy_eV_per_atom": -2.301, "structure_is_from": "the Materials Project"}, {"formula": "LaCu4P2", "space_group": "Pnnm", "share_of_atoms": 0.292, "formation_energy_eV_per_atom": -0.614, "structure_is_from": "the Materials Project"}, {"formula": "LaCu2P2", "space_group": "I4/mmm", "share_of_atoms": 0.208, "formation_energy_eV_per_atom": -0.847, "structure_is_from": "Alexandria"}, {"formula": "LaP", "space_group": "Fm-3m", "share_of_atoms": 0.167, "formation_energy_eV_per_atom": -1.819, "structure_is_from": "the Materials Project"}], "energy_above_that_mixture_meV_per_atom": 38}, "notes_on_the_results": {"notes": ["DFT reaches this structure both by itself and after a learned potential has taken the relaxation's first steps. No distortion of lower symmetry was looked for, except any that an order of spins or orbitals brings, so the crystal may be unstable against one.", "Through its 3 P and 3 Br, La shares edges with 6 La and 3 Cu, and corners with 6 Cu. Through its 4 P, Cu shares edges with 3 La and 3 Cu, and corners with 6 La and 6 Cu (Cu–P–Cu 114°).", "The strongest bonds, judged by their lengths, form layers, and the shortest contact between those is Br–Br at 3.91 Å.", "The formation energy is relative to double hcp La, fcc Cu, black P (measured enthalpies usually start from red P or else from white P, which lies higher) and solid Br₂.", "No moments survive from a start with parallel spins.", "The band gap is indirect, from Γ to the zone-boundary point k = (0.5, 0, 0.5). The least direct gap lies at the zone-boundary point k = (0.5, 0, 0.5). Here k is in the reciprocal axes of the conventional cell."]}, "run_times": {"relaxation_and_ground_state": ["The learned potential PET-MAD, first guess at the structure, which DFT may not use (8 atoms): 11 s on 4 vCPUs (Intel Xeon).", "r²SCAN+rVV10 single point, 2 runs (8 atoms, 64 k-points, spin-polarised): 12 to 15 s each on 4 vCPUs (Intel Xeon).", "r²SCAN+rVV10 relaxation, 3 runs (8 atoms): from 10 s (49 k-points, 4 steps) to 15 s (64 k-points, 7 steps) on 4 vCPUs (Intel Xeon), summing to 37 s.", "r²SCAN+rVV10 relaxation (8 atoms, 256 k-points, 2 steps): 5 s on 16 vCPUs (AMD EPYC).", "r²SCAN+rVV10 single point with band energies, 2 runs (8 atoms, 64 k-points): 8 s (bands at 20 k-points) and 13 s (bands at 49 k-points) on 4 vCPUs (Intel Xeon).", "Together these used 7.7 vCPU-minutes."]}}